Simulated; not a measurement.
{"formula": "RbAg2PSe4", "space_group": "I-42m", "property": "spin–orbit splittings at the band edges", "method": {"name": "r²SCAN with spin–orbit coupling", "program": "dft", "known_error": "In our tests on 11 semiconductors with no atom heavier than tellurium, r²SCAN's split-off energies were typically 5% under the measured ones (in Carrier and Wei, arXiv:cond-mat/0403409), while its gaps are usually too narrow, and its spin splittings have had only one test against measurement (Sakano et al., arXiv:1205.3005)."}, "notes": ["The bands, and so the gap, were made self-consistent with spin–orbit coupling, with no atom moved.", "Coordinates of k are in the reciprocal axes of the conventional cell.", "The remaining notes are on the crystal's structure and ground state.", "r²SCAN+rVV10 puts Cu's and Ag's filled d levels too high, so such a compound's gap is typically 0.6 to 1.1 eV too narrow, and can close."], "caution": "Some of these results are doubtful; see the notes after them.", "structure": {"cell": {"a": 6.987, "c": 8.528}, "sites": [["Rb", "2a", 0, 0, 0], ["Ag", "4d", 0, 0.5, 0.25], ["P", "2b", 0, 0, 0.5], ["Se", "8i", 0.186, 0.186, 0.3546]], "relaxed_in": "r²SCAN+rVV10", "starting_structure": "a calculated one, made by putting other elements into a structure from the Materials Project or the Crystallography Open Database and relaxing it with the learned potential PET-OMat"}, "values": {"r²SCAN_gap_without_the_coupling_eV": 0.75, "r²SCAN_gap_with_the_coupling_eV": 0.74, "valence_top_at": "near k = (0.01, 0.01, 1)", "conduction_bottom_at": "Γ", "valence_spin_splitting_meV": 3, "valence_spin_splitting_coefficient_α_eV_Å": 0.12, "conduction_spin_splitting_meV": 0, "conduction_spin_splitting_coefficient_α_eV_Å": 0.06}, "ground_state": {"method": "r²SCAN+rVV10", "program": "dft", "energy_above_hull_meV_per_atom": 14, "magnetic_order": "none"}, "notes_on_the_results": {"notes": ["r²SCAN's gap with the coupling, 0.74 eV, is well under HSE06's with spin–orbit coupling, 1.29, which can make the spin splittings many times too large.", "Without the coupling, neither edge is a threefold level that lies clear of the other bands, so no split-off energy is given.", "Spins at the valence edge: the band's two branches lie 3.1 meV apart. The edge lies 0.013 Å⁻¹ from the zone-boundary point k = (0, 0, 1), where time reversal makes them meet, and under 1 meV higher than the band there. Near that point they part by 2αk, with a linear coefficient α of 0.12 eV Å across [0 0 1] and next to nothing along it. The spins turn the opposite way to k as k goes round the point, in Dresselhaus's pattern. Their component along any one axis makes up at most 50% of their squared length, with each direction of k weighted by its splitting squared. Rashba's pattern makes up 0% of the spins' squared length, with the same weights.", "Spins at the conduction edge: the band's two branches lie within 1 meV of each other. Near Γ they part by 2αk, with a linear coefficient α of 0.06 eV Å across [0 0 1] and next to nothing along it. The spins turn the opposite way to k as k goes round the point, in Dresselhaus's pattern. Their component along any one axis makes up at most 50% of their squared length, with each direction of k weighted by its splitting squared. Rashba's pattern makes up 0% of the spins' squared length, with the same weights."]}, "run_times": {"this_property": ["r²SCAN single point, 2 runs (8 atoms): 9 s (75 k-points) and 14 s (192 k-points) on 4 vCPUs (Intel Xeon).", "r²SCAN single point with band energies, 2 runs (8 atoms, 5×5×5 k-mesh): 11 s (bands at 6 k-points) and 21 s (bands at 59 k-points) on 4 vCPUs (Intel Xeon).", "r²SCAN+SOC single point with band energies (8 atoms, 4×4×4 k-mesh, with a search for the band edges over many further k-points): 23 s on 16 vCPUs (Intel Xeon).", "Together these used 9.8 vCPU-minutes."]}}